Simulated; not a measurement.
{"formula": "Fe2P3Se", "space_group": "Pm", "property": "magnetocrystalline anisotropy and orbital moments", "method": {"name": "r²SCAN with spin–orbit coupling, in the projected form, by second variation, summed by tetrahedra, without the spins' canting", "program": "dft", "known_error": "On 20 ferromagnetic metals in our tests, given their measured structures and orders, it had the measured easy direction for 16 and the anisotropy constant within a factor of two for 10, but another order can reverse its sign. r²SCAN has no unique form for spins that can tilt. On 60 random magnets with small cells, in the DFT code but with smearing, older PAW data and coarser k-meshes, the spin–orbit part in its multicollinear form, which we trust less, differed from the projected form's by a median of 21%, and had the other sign for 6."}, "notes": ["The anisotropy is for 0 K, and includes the dipolar energy. We haven't tested the orbital moments against measurements.", "The remaining notes are on the crystal's structure and ground state.", "r²SCAN can give a metal moments that are too large, or that the real one lacks, and can choose the wrong order."], "structure": {"cell": {"a": 4.899, "b": 2.954, "c": 5.69, "beta": 90.32}, "sites": [["Fe", "1a", 0, 0, 0], ["Fe", "1b", 0.4873, 0.5, 0.5105], ["P", "1a", 0.1655, 0, 0.3773], ["P", "1a", 0.8159, 0, 0.6322], ["P", "1b", 0.2984, 0.5, 0.859], ["Se", "1b", 0.6645, 0.5, 0.1313]], "relaxed_in": "r²SCAN", "starting_structure": "a calculated one from the Open Quantum Materials Database"}, "values": {"anisotropy_constant_MJ_per_m3": 0.11, "anisotropy_energy_meV_per_magnetic_atom": 0.029, "easy_axis": "[0.20 0 1]", "hard_axis": "[1 0 −0.14]", "direction_is_clear_of_the_k_point_error": true, "orbital_moments_μB": {"spins along [0.20 0 1]": {"Fe1": 0.021, "Fe2": 0.009}, "spins along b": {"Fe1": 0.013, "Fe2": 0.01}}}, "ground_state": {"method": "r²SCAN", "program": "dft", "energy_above_hull_meV_per_atom": 75, "magnetic_order": "ferrimagnetic"}, "notes_on_the_results": {"notes": ["In the calculated order, spins are parallel out to 2.95 Å, and opposed in all of the Fe1–Fe2 pairs at 3.96 Å and in all at 4.03 Å. An element's sites are numbered as they come in the structure. The real crystal's pattern can be another.", "Spin–orbit coupling is added to the collinear state by second variation. In r²SCAN the spin moments within atomic spheres are Fe1 0.93, Fe2 −0.76 μB.", "The easiest direction is [0.20 0 1]. Spins along b cost 0.0291 meV per magnetic atom more, and along [1 0 −0.14], the hardest, 0.0765. The barrier between the first two is K = 0.113 MJ/m³, to within about 0.052 from the k-points and how they are summed.", "In meV per magnetic atom, the energy along b less that along [0.20 0 1] is made of +0.0359 from spin–orbit coupling in second variation with smearing, −0.0003 from removing the smearing and −0.0066 from the dipolar fields between the atoms (without a sample's shape). Half the change in each element's spin–orbit energy is Fe −0.0014, P −0.0015, Se +0.0378. That splits what two elements cause together equally between them, and would add up to the first part if second order were exact.", "Orbital moments are means over a site's atoms, projected on orthogonalised (Löwdin) atomic orbitals, in second variation, and positive where parallel to the atom's spin.", "The dipolar part is summed over the spin density of the run without spin–orbit coupling. It leaves out each atom's field on itself, taking an atom to be all the points that lie nearest to it. With touching spheres as the atoms, it would be −0.0072 meV per magnetic atom, in place of −0.0066.", "In its projected form, r²SCAN sees the spin density only along the direction that is being tested, so a tilt of the spins away from that direction has no exchange field. Symmetry lets the spins cant when they lie along some of these directions. The projected form leaves out the energy of that canting, which can exceed the whole anisotropy, and reverse its sign.", "The finest k-mesh has 3,920 points. The directions' energies are summed on it by tetrahedra, which have no smearing but converge more slowly with the k-mesh. The density, the spin and orbital moments and the elements' shares have a Gaussian smearing of 0.1 eV. The PAW data and the cutoff, of 561 eV, are the defaults of the DFT code."]}, "run_times": {"this_property": ["r²SCAN single point (6 atoms, 490 k-points, spin-polarised): 32 s on 4 vCPUs (Intel Xeon).", "NumPy and SciPy, dipolar sum over the spin density: 3 s on 4 vCPUs (Intel Xeon).", "r²SCAN single point with force-theorem magnetic anisotropy, continued from the converged state (6 atoms, 490 k-points, 3,920-point k-mesh for the non-self-consistent bands, spin-polarised): 4.3 min on 4 vCPUs (Intel Xeon).", "Together these used 20 vCPU-minutes."]}}